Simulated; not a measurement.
{"formula": "Cr2NiRu", "space_group": "P4/mmm", "property": "magnetocrystalline anisotropy and orbital moments", "method": {"name": "r²SCAN with spin–orbit coupling, in the projected form, by second variation, summed by tetrahedra, without the spins' canting", "program": "dft", "known_error": "On 20 ferromagnetic metals in our tests, given their measured structures and orders, it had the measured easy direction for 16 and the anisotropy constant within a factor of two for 10, but another order can reverse its sign. r²SCAN has no unique form for spins that can tilt. On 60 random magnets with small cells, in the DFT code but with smearing, older PAW data and coarser k-meshes, the spin–orbit part in its multicollinear form, which we trust less, differed from the projected form's by a median of 21%, and had the other sign for 6."}, "notes": ["In the calculated order, spins are opposed in all of the Cr–Cr pairs at 2.61 Å and in none at 3.64 Å. The real crystal's pattern can be another.", "The anisotropy is for 0 K, and includes the dipolar energy. We haven't tested the orbital moments against measurements.", "The remaining notes are on the crystal's structure and ground state.", "r²SCAN puts the magnetic metals Cr, Fe and Co too low in energy beside many of their compounds, so one that has been made can seem unstable, most of all where that element is among its competing phases.", "r²SCAN can give a metal moments that are too large, or that the real one lacks, and can choose the wrong order."], "values": {"anisotropy_constant_MJ_per_m3": 1.41, "anisotropy_energy_meV_per_magnetic_atom": 0.22, "easy_axis": "c", "direction_is_clear_of_the_k_point_error": true, "orbital_moments_μB": {"spins along c": {"Cr": -0.007}, "spins along a": {"Cr": -0.004}}}, "structure": {"cell": {"a": 3.687, "c": 3.642}, "sites": [["Cr", "2e", 0, 0.5, 0.5], ["Ni", "1a", 0, 0, 0], ["Ru", "1c", 0.5, 0.5, 0]], "relaxed_in": "r²SCAN", "starting_structure": "a calculated one from the Alexandria database"}, "ground_state": {"method": "r²SCAN", "program": "dft", "energy_above_hull_meV_per_atom": 90, "magnetic_order": "antiferromagnetic"}, "notes_on_the_results": {"notes": ["Spin–orbit coupling is added to the collinear state by second variation. In r²SCAN the spin moments within atomic spheres are Cr ±2.42 μB.", "The easy axis is c. Spins at right angles to it, along a, cost 0.219 meV per magnetic atom more, so K = 1.41 MJ/m³, to within about 0.08 from the k-points and how they are summed.", "In meV per magnetic atom, the energy along a less that along c is made of +0.166 from spin–orbit coupling in second variation with smearing, +0.008 from removing the smearing and +0.045 from the dipolar fields between the atoms (without a sample's shape). Half the change in each element's spin–orbit energy is Cr +0.075, Ni −0.046, Ru +0.141. That splits what two elements cause together equally between them, and would add up to the first part if second order were exact.", "Orbital moments are means over a site's atoms, projected on orthogonalised (Löwdin) atomic orbitals, in second variation, and positive where parallel to the atom's spin.", "The dipolar part is summed over the spin density of the run without spin–orbit coupling. It leaves out each atom's field on itself, taking an atom to be all the points that lie nearest to it.", "In its projected form, r²SCAN sees the spin density only along the direction that is being tested, so a tilt of the spins away from that direction has no exchange field. Symmetry lets the spins cant when they lie along some of these directions. The projected form leaves out the energy of that canting, which can exceed the whole anisotropy, and reverse its sign.", "The finest k-mesh has 5,488 points. The directions' energies are summed on it by tetrahedra, which have no smearing but converge more slowly with the k-mesh. The density, the spin and orbital moments and the elements' shares have a Gaussian smearing of 0.1 eV. The PAW data and the cutoff, of 528 eV, are the defaults of the DFT code."]}, "run_times": {"this_property": ["r²SCAN single point (4 atoms, 686 k-points, spin-polarised): 19 s on 4 vCPUs (Intel Xeon).", "NumPy and SciPy, dipolar sum over the spin density: 2 s on 4 vCPUs (Intel Xeon).", "r²SCAN single point with force-theorem magnetic anisotropy, continued from the converged state (4 atoms, 686 k-points, 5,488-point k-mesh for the non-self-consistent bands, spin-polarised): 2.3 min on 4 vCPUs (Intel Xeon).", "Together these used 10 vCPU-minutes."]}}